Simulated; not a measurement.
{"formula": "ScMgGa2", "space_group": "P4/mmm", "property": "optical response and colour of a metal", "method": {"name": "r²SCAN", "program": "dft", "known_error": "In our tests on 21 metals, its reflectance near 633 nm missed the measured one by 4 percentage points in the median, but by 19 to 28 in copper, TiN and AuAl₂, and in an earlier test by 38 in VN."}, "notes": ["The spectrum is that of independent particles, without local fields or spin–orbit coupling. The free electrons' damping isn't calculated, but taken as 0.1 eV. The transitions between bands are smeared by 0.1 eV, and their lifetimes, which would smooth peaks and dips, are left out.", "A reflectance is a flat surface's at normal incidence, and the colour is that of its mirror reflection in daylight. They and ε are means over polarisations. The film is free-standing and has that mean ε, and the sunlight is AM1.5G. The sphere is far smaller than the wavelength, and a value for a range is a mean over photon energy.", "The lowest plasmon is taken as the first energy at which ε₁ rises through zero with an ε₂ under 2, or under 5 if that zero is sharp. The strongest peak of energy loss can lie far higher. Over 8 eV ε₁ often grazes zero, so the plasmon can be many eV wide, and another zero could have counted. Its energy hasn't been tested against measurement."], "values": {"unscreened_plasma_energy_of_free_electrons_eV": 5.49, "polarisation_of_plasmon_and_onset": "none, as they are those of the mean ε", "lowest_plasmon_eV": 14.18, "interband_onset_eV": null, "reflectance_percent": {"450 nm": 65, "550 nm": 65, "633 nm": 62, "650 nm": 61}, "permittivity_at_633_nm": {"ε1": 1.1, "ε2": 35}, "interband_ε2": {"0.5 eV": 23, "0.75 eV": 22, "1 eV": 19, "1.25 eV": 17, "1.5 eV": 25, "2 eV": 35, "3 eV": 12, "5 eV": 11}, "colour_CIELAB": {"L*": 84, "a*": -2, "b*": 0, "C*": 2}, "sunlight_absorbed_by_an_opaque_piece_percent": 38, "daylight_through_a_10_nm_film_percent": 13, "width_of_hyperbolic_range_eV": 0.0, "absorption_of_a_small_sphere_in_water_um2_per_um3": {"400 to 700 nm": 12, "700 to 1350 nm": 5.0}, "mean_interband_ε2_from_800_to_2500_nm": 20}, "structure": {"cell": {"a": 4.221, "c": 4.028}, "sites": [["Sc", "1a", 0, 0, 0], ["Mg", "1c", 0.5, 0.5, 0], ["Ga", "2e", 0, 0.5, 0.5]], "relaxed_in": "r²SCAN", "starting_structure": "a calculated one from the Alexandria database"}, "ground_state": {"method": "r²SCAN", "program": "dft", "energy_above_hull_meV_per_atom": 0, "magnetic_order": "none"}, "notes_on_the_results": {"notes": ["The free electrons' plasma energy is 5.49 eV (5.5 across c and 5.6 along c). The mean ε₁ first rises through zero at 1.17 eV, but with an ε₂ of 19 that is too damped to count as a plasmon. The lowest zero that is sharp, or has little loss, is the plasmon at 14.18 eV.", "Up to 8 eV, the mean ε₂ of the transitions between bands has local peaks of 35 at 1.9 eV and 11 at 4.8 eV. It is already over 1 at 0.3 eV, the lowest energy that is looked at, so no onset is given. A clear window, in which it stays under 1 just above the plasmon, is looked for only where the plasmon lies under 5 eV.", "At 633 nm, by axis, ε is 2.1 + 39i across c and −0.98 + 27i along c. Depending on the polarisation, it reflects 63% across c and 59% along c, a contrast of 4 points.", "The absorption of a small sphere of it in water has no strong, clear peak between 0.5 and 5 eV, but rises to 48 μm² per μm³ by 5 eV. The sphere's plasmon needs ε₁ near −3.5 and a small ε₂.", "From 3.62 eV to 4.89 eV, ε₁ is negative for one polarisation and positive for another, and that is the widest of several such stretches. But to count as hyperbolic it has to be larger in size than ε₂ in both, and no such range is 0.05 eV wide. Within that stretch it comes nearest at 4.10 eV, where ε is −4.0 + 9.9i across c and 3.4 + 8.2i along c."]}, "run_times": {"this_property": ["r²SCAN single point with independent-particle optics (4 atoms, 800 k-points, 27 empty bands, k·p interpolation between the k-points): 5.7 min on 4 vCPUs (AMD EPYC)."]}}